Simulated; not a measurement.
{"formula": "TbMn4Al8", "space_group": "I4/mmm", "property": "Bader charges", "method": {"name": "r²SCAN, with Bader's analysis of the density", "program": "our DFT code", "known_error": "In our tests on ten compounds of lanthanides with 4f in the core, our DFT code's charge on the lanthanide was 0.03 to 0.08 e higher than VASP's, and no other element's differed by more."}, "notes": ["Sites are numbered by element in the order of the structure's list, and are given only where an element's atoms differ by 0.05 e or more.", "A Bader charge is not an oxidation state: in a salt it's usually smaller, and in an alloy it also counts how the atoms share the space.", "Our own script averages the atoms' charges, and gives any maximum of the density on a bond between two like atoms of a non-metal or metalloid to those atoms.", "Electrons between the atoms, as in an electride, count as an atom's unless the density has a maximum there.", "The remaining notes are on the crystal's structure and ground state.", "Tb is calculated as trivalent, with its 4f electrons held in the core, so their moment and levels are left out. Its PAW file is pslibrary's, regenerated with an added f projector that was set by agreement with VASP.", "A non-collinear magnetic order, of which none was calculated, may be lower.", "r²SCAN can give a metal moments that are too large, or that the real one lacks, and can choose the wrong order."], "caution": "The crystal's structure or ground state is in some doubt; see the notes after the results.", "values": {"mean_charges_e": {"Tb": 1.42, "Mn": -1.17, "Al": 0.41}, "charges_of_unlike_sites_e": {"Al1": 0.34, "Al2": 0.47}, "mean_basin_volumes_Å3": {"Tb": 17.1, "Mn": 18.3, "Al": 13.9}}, "structure": {"cell": {"a": 8.897, "c": 5.088}, "sites": [["Tb", "2a", 0, 0, 0], ["Mn", "8f", 0.25, 0.25, 0.25], ["Al", "8i", 0.3423, 0, 0], ["Al", "8j", 0.2787, 0.5, 0]], "relaxed_in": "r²SCAN", "starting_structure": "a calculated one from the Materials Project"}, "ground_state": {"method": "r²SCAN", "program": "our DFT code", "energy_above_hull_meV_per_atom": 0, "magnetic_order_without_4f_moments": "antiferromagnetic"}, "notes_on_the_results": {"notes": ["The remaining notes are on the crystal's structure and ground state.", "Against the structure on which the magnetic orders were first compared, the lowest one's relaxation strains the crystal by up to 2.2% and shifts atoms by up to 0.04 Å."]}, "run_times": {"this_property": ["Our DFT code, r²SCAN single point with Bader charges (26 atoms, 250 k-points, spin-polarised): 57 s on 16 vCPUs (AMD EPYC)."]}}